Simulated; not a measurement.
{"formula": "Sc2Se3", "space_group": "Fddd", "property": "Seebeck coefficient against doping and temperature", "of": {"carriers": "electrons"}, "method": {"name": "Boltzmann equation at a constant relaxation time, on r²SCAN's bands with spin–orbit coupling", "program": "The DFT code and BoltzTraP2 26.3.1", "known_error": "In our tests on 18 doped crystals with gaps under 1 eV in r²SCAN, it missed 76 measured coefficients by 24 μV/K in the median, and nine in ten by under 100. Our checks add no k-points between the lines that a note describes, so a value can occasionally be off by several times what they show, above all where many bands cross near an edge, as in a supercell."}, "notes": ["Each mass is that of one parabolic band with as many electrons and the same conductivity or Seebeck coefficient. Those are of the electrons alone, and count the undoped crystal's own among them.", "The values without an axis are for grains of all orientations side by side.", "While one sign of carrier conducts, the coefficient depends on how the relaxation time changes with energy, and not on its length. The second set of values has scattering in proportion to the density of states, which in doped crystals missed measurements by more, nearly always falling short, and sometimes had the wrong sign.", "The highest power factor is sought among the dopings of 10¹⁷ to 10²¹ per cm³ that give the coefficient the carriers' own sign, and leave the Fermi level within 0.5 eV of the gap.", "Doping only moves the Fermi level in the static crystal's bands, which is crude at 10²¹ per cm³. Phonon drag and polarons are left out, and whether the crystal can be so doped or so heated isn't calculated."], "caution": "Some of these results are doubtful; see the notes after them.", "structure": {"origin_choice": 2, "cell": {"a": 7.724, "b": 10.88, "c": 23.077}, "sites": [["Sc", "16g", 0.125, 0.125, 0.042], ["Sc", "16g", 0.125, 0.125, 0.3762], ["Se", "16e", 0.3704, 0.125, 0.125], ["Se", "32h", 0.1198, 0.3722, 0.2066]], "relaxed_in": "r²SCAN", "starting_structure": "a calculated one from the Materials Project"}, "values": {"net_doping_per_cm3": [1e+18, 1e+19, 1e+20, 1e+21], "seebeck_coefficient_microvolt_per_K": {"300 K": [-521, -325, -147, -34], "600 K": [-612, -414, -223, -70], "900 K": [-407, -460, -270, -101]}, "seebeck_coefficient_with_scattering_by_density_of_states_microvolt_per_K": {"300 K": [-464, -270, -104, -16], "600 K": [-557, -362, -174, -35], "900 K": [-192, -403, -220, -56]}, "seebeck_coefficient_by_axis_microvolt_per_K": {"a": {"300 K": [-529, -332, -152, -37], "600 K": [-619, -422, -230, -74], "900 K": [-435, -468, -278, -104]}, "b": {"300 K": [-513, -318, -143, -29], "600 K": [-607, -410, -219, -65], "900 K": [-404, -456, -266, -97]}, "c": {"300 K": [-523, -327, -145, -34], "600 K": [-608, -411, -218, -71], "900 K": [-377, -456, -267, -102]}}, "conductivity_over_relaxation_time_1e18_per_ohm_m_s": {"300 K": [0.059, 0.59, 5.7, 44], "600 K": [0.054, 0.54, 5.3, 43], "900 K": [0.077, 0.5, 4.8, 40]}, "conductivity_over_relaxation_time_by_axis_1e18_per_ohm_m_s": {"a": {"300 K": [0.059, 0.59, 5.9, 52], "600 K": [0.057, 0.57, 5.7, 50], "900 K": [0.083, 0.55, 5.4, 47]}, "b": {"300 K": [0.065, 0.65, 6.0, 44], "600 K": [0.057, 0.57, 5.5, 42], "900 K": [0.079, 0.51, 5.0, 40]}, "c": {"300 K": [0.053, 0.53, 5.2, 36], "600 K": [0.048, 0.48, 4.7, 36], "900 K": [0.069, 0.43, 4.2, 34]}}, "undoped_seebeck_coefficient_microvolt_per_K": {"600 K": -49, "900 K": -51}, "undoped_seebeck_coefficient_with_scattering_by_density_of_states_microvolt_per_K": {"600 K": 293, "900 K": 184}, "undoped_seebeck_coefficient_by_axis_microvolt_per_K": {"a": {"600 K": -92, "900 K": -93}, "b": {"600 K": -62, "900 K": -50}, "c": {"600 K": 11, "900 K": -5}}, "undoped_conductivity_over_relaxation_time_1e18_per_ohm_m_s": {"600 K": 0.0022, "900 K": 0.059}, "undoped_conductivity_over_relaxation_time_by_axis_1e18_per_ohm_m_s": {"a": {"600 K": 0.0022, "900 K": 0.061}, "b": {"600 K": 0.0023, "900 K": 0.06}, "c": {"600 K": 0.0021, "900 K": 0.055}}, "undoped_carriers_of_each_sign_per_cm3": {"600 K": 2.1e+16, "900 K": 6.1e+17}, "fermi_level_above_the_conduction_band_bottom_eV": {"300 K": [-0.09, -0.03, 0.05, 0.26], "600 K": [-0.24, -0.12, 0.02, 0.25], "900 K": [-0.39, -0.23, -0.04, 0.23]}, "conductivity_mass_in_electron_masses": {"300 K": [0.48, 0.48, 0.49, 0.64], "600 K": [0.52, 0.52, 0.53, 0.66], "900 K": [0.57, 0.57, 0.58, 0.7]}, "seebeck_mass_in_electron_masses": {"300 K": [1.2, 1.2, 1.3, 1.1], "600 K": [1.3, 1.3, 1.3, 1.2], "900 K": [1.2, 1.2, 1.2, 1.2]}, "highest_power_factor_over_relaxation_time_1e10_W_per_m_K2_s": {"300 K": 12, "600 K": 30, "900 K": 48}, "doping_at_that_power_factor_per_cm3": {"300 K": 1e+20, "600 K": 3e+20, "900 K": 4e+20}, "seebeck_coefficient_at_that_power_factor_microvolt_per_K": {"300 K": -136, "600 K": -153, "900 K": -159}, "gap_of_these_bands_eV": 0.83}, "ground_state": {"method": "r²SCAN", "program": "dft", "energy_above_hull_meV_per_atom": 0, "magnetic_order": "none"}, "notes_on_the_results": {"notes": ["The undoped crystal's own electrons and holes change the coefficient by 10 μV/K or more up to 10¹⁸ per cm³ at 900 K, and the second set's often at heavier doping and lower temperature too. Those values hang on the gap, and on giving electrons and holes the same relaxation time. r²SCAN usually makes a gap too narrow. HSE06 gives these bands a gap of 1.30 eV.", "The bands have a gap of 0.83 eV, against a gap of 0.98 eV without spin–orbit coupling.", "Within 0.3 eV of their bottom, the conduction bands have minima at the zone-boundary point k = (0, 1, 0) (one valley, shared by 2 bands), at Γ (one valley, 0.02 eV higher) and at a point near k = (0.67, 0, 0) (2 valleys, 0.29 eV higher). Here k is in the reciprocal axes of the conventional cell. Valleys with a barrier of under 15 meV between them count as one. Where two bands cross, the interpolation can make the crossing look like a valley.", "The sums count the calculated bands' states within 1.2 eV of the band edges, with BoltzTraP2's limit on the Fermi function's argument (fd._FD_XMAX) set to 60. For the second set, our script finds the mean squared velocity at each energy in bins of 0.005 meV, on up to eight randomly shifted k-meshes.", "BoltzTraP2 interpolated the bands from 819 k-points that symmetry leaves distinct, and misses further points near the edges by about 1 meV. The crystal's lattice planes lie up to 11.5 Å apart, so each k-point near a band edge was put on a line of 16 across the zone, at right angles to those planes. As a check, the sums were repeated with lines of half as many, and with a Fourier series that is smoother from one line to the next, each time with other random shifts. That changes the given tables of Seebeck coefficients and conductivities by 2% or less, with a coefficient's size taken as at least 86 μV/K and at most 500.", "The undoped values hang on the gap, and the coefficient above all on the assumption that electrons and holes have the same relaxation time. At 600 and 900 K the two sets disagree even in its sign, so the bands alone don't settle it. At 600 K they hold only for a perfect crystal, since a real one's defects can outnumber so few carriers. At 300 K so few carriers cross the gap that they aren't given.", "The remaining notes are on the crystal's structure and ground state.", "At its size, the gap in r²SCAN is typically 20 to 40% too narrow, by our tests, and can be under half the real one."]}, "run_times": {"this_property": ["r²SCAN+SOC single point with band energies, 8 runs (20 atoms, 48 k-points): from 38 s (bands at 26 k-points) to 6.7 min (bands at 121 k-points) on 16 vCPUs, summing to 29 min.", "BoltzTraP2, band interpolation and Boltzmann transport, 3 runs (20 atoms, 11 bands): from 8 s (431 irreducible k-points) to 11 s (819 irreducible k-points) on 4 vCPUs (AMD EPYC), summing to 30 s.", "BoltzTraP2, band interpolation and search for valleys (20 atoms, 11 bands, 220 irreducible k-points): 2 s on 4 vCPUs (AMD EPYC).", "Together these used 7.7 vCPU-hours."]}}